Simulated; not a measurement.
{"property": "adsorption energy", "adsorbate": "SiI4", "adsorbate_name": "silicon tetraiodide", "adsorbate_formula": "I4Si", "surface": "Ru(0001), with a full layer of H in fcc hollows", "series": ["Adsorption of the compounds SiX4 on Ru(0001), with a full layer of H in fcc hollows, changing the ligands", "Adsorption of the compounds MI4 on Ru(0001), with a full layer of H in fcc hollows, changing the central atom M", "Adsorption of SiI4 on Ru(0001), changing how the surface is ended"], "definition": "The energy of the slab with one adsorbate, less those of the relaxed clean slab and the free adsorbate, so that a negative one means binding. It has no zero-point, thermal or spin–orbit term.", "method": "Plane-wave PAW DFT, with a dipole correction and Gaussian smearing of 0.2 eV, extrapolated to none. r²SCAN+rVV10 relaxed the slabs at a cutoff of 570 eV with a shifted 2×2 mesh, and their energies are single points with a shifted 3×3 mesh. rev-vdW-DF2 and vdW-DF2 each relaxed the lowest structure and its references again, with no search of its own (so a looser form may be lower in it) and with the slab scaled to its own lattice, at 510 eV (570 for vdW-DF2). The free adsorbate is in a box, at Γ with 0.01 eV of smearing. The DFT code's cutoffs are the middle of a smooth edge, and its single points have its search for lower electronic states. The slab's runs have no spin.", "slab": "The slab was cut from the bulk crystal, with 4 atomic layers. The lowest 2 are held at the bulk's places. Its cell has 64 Ru and 16 H, and one adsorbate on one side, which is 0.99 per nm².", "search": "The learned potential PET-MAD with D3 and another learned potential proposed poses from 208 starts and 48 further moves. DFT took a few steps in 13 trials, and went on to relax 6. The search was for the whole molecule, and didn't look for its reactions, whose products may lie much lower. Starts were put in contact, so a barrier may lie between the gas and a structure here.", "known_errors": "This sort of face wasn't checked against measurements. On others r²SCAN+rVV10 mostly bound small adsorbates too strongly, with mean errors of 23% for atoms, radicals and CO on bare metals, 31% for other molecules there and 41% on bare conducting compounds. Against the RPA on its own structures, on Cu, Ru, Mo and TiN, r²SCAN+rVV10 bound molecules more strongly by 0.42 eV on average (44%, in 38 cases), and atoms and radicals by 0.45 eV (12%, in 17). rev-vdW-DF2 did so by 21% and 13%. In 70 random cases, two searches that were at least as thorough as this one differed by over 0.05 eV in five (by up to 1.2 eV, or about 50%), and in a sixth only one of them found a minimum with the molecule whole. So a lower structure is missed in a few per cent or more. In 25 cases, 1.3 to 2 times the area moved the energy by 0.02 eV on average (1%), and 0.19 at most. On ten metallic faces two more held layers moved CO's and O's energies by 0.06 eV on average (2%), and by 0.13 at most.", "adsorption_energy_eV": {"r²SCAN+rVV10": -0.67, "rev-vdW-DF2": -0.56, "vdW-DF2": -0.54}, "agreement": "The 3 functionals agree on the sign. They span 0.13 eV, or 19% of r²SCAN+rVV10's value.", "lower_product_from_another_start": {"about": "So in r²SCAN+rVV10 the whole adsorbate is at best metastable. The barrier to this wasn't calculated and may be high, and other products may lie lower.", "binding": "It is split into I3Si (bonded to the surface's Ru) and I (bonded to the surface's Ru). Within the adsorbate 1 I–Si bond opened. Within the slab 3 Ru–H bonds formed.", "energy_from_the_same_zero_eV": {"r²SCAN+rVV10": -1.12, "rev-vdW-DF2": -0.97, "vdW-DF2": -0.21}}, "log10_of_the_desorption_rate_per_s": {"about": "Only an estimate, which takes the binding energy for the barrier. Its prefactor of 1e16 per second is assumed, and could be off by two or three powers of ten. Each 0.1 eV of error in the energy is about another, and r²SCAN+rVV10 mostly binds too strongly, so the true rate is probably higher, and may lie outside the range. A reaction may come first.", "150 °C": {"r²SCAN+rVV10": 8, "range_over_the_functionals": [8, 10]}, "300 °C": {"r²SCAN+rVV10": 10, "range_over_the_functionals": [10, 11]}}, "in_r²SCAN+rVV10": {"geometry": {"about": "A bond here is a distance within 0.4 Å of the sum of two covalent radii, or 0.3 Å with H.", "binding": "No atom of it is within bonding distance of the surface, and it has no ordinary hydrogen bond.", "pair_that_comes_nearest_to_a_bond_ang": {"adsorbate I to surface Ru": 4.13}, "height_of_its_lowest_I_over_the_outermost_Ru_ang": 4.06, "its_most_changed_bonds_free_and_adsorbed_ang": {"I–Si": [[2.438, 2.441], [2.438, 2.441], [2.438, 2.441], [2.438, 2.436]]}, "largest_move_in_the_slab_but_for_H_ang": {"Ru": 0.0}, "shortest_distance_to_its_periodic_images_ang": 6.81}, "parts_of_the_energy_eV": {"straining_the_slab": 0.0, "straining_the_adsorbate": 0.0, "joining_the_two_in_those_shapes": -0.67}, "rVV10's_term_within_the_whole_eV": -0.55, "bader_charges_e": {"net_on_the_adsorbate's_atoms": 0.03}, "dipole_of_the_free_adsorbate_debye": 0.02, "work_function_clean_and_covered_eV": [5.08, 4.89], "d_band_centre_of_the_clean_site_from_the_fermi_level_eV": {"Ru": -1.82}, "vibrations": {"about": "Harmonic and unscaled. The slab is fixed. Modes against the surface are rough, and those under 100 cm⁻¹ aren't listed.", "free_per_cm": [404, 402, 402, 168], "adsorbed_per_cm": [407, 392, 392, 166], "change_of_zero_point_energy_on_adsorption_eV": 0.0}, "structure": {"about": "In Å, from the slab's nearest atom, with z along the outward normal.", "cell_ang": [[10.788, 0.0, 0.0], [-5.394, 9.343, 0.0], [0.0, 0.0, 28.0]], "adsorbate": ["Si 1.34 2.34 3.87", "I 3.34 3.49 3.04", "I -0.64 3.49 3.04", "I 1.34 0.04 3.04", "I 1.34 2.34 6.30"], "nearest_atoms_of_the_slab": ["H 0.00 0.00 0.00", "H -1.34 2.33 0.00", "H 2.71 4.69 0.00", "H 0.02 4.69 0.00", "H 4.07 2.33 0.00", "H 2.73 0.00 0.00", "H 1.37 2.34 0.02", "H -2.68 4.67 0.01", "H 1.37 -2.33 0.01", "H 5.41 4.67 0.01"]}}, "as_the_other_functionals_relaxed_it": {"rev-vdW-DF2": {"lattice_longer_by_percent": 0.5, "distance_from_its_I_to_Ru_ang": 4.17}, "vdW-DF2": {"lattice_longer_by_percent": 3.6, "distance_from_its_I_to_Ru_ang": 4.36}}, "orbital_levels_from_the_vacuum_eV": {"about": "An empty level within 1.2 eV of the vacuum is left out.", "r²SCAN+rVV10": {"free_adsorbate": {"highest_filled": -6.88, "lowest_empty": -3.25}}}, "runs_below": "They are those on the slab with its adsorbate, and any that ran out of memory. The references' had like inputs, and are left out with their warnings. The first steps were stopped after six on purpose, which the DFT code can call a failure.", "run_times": ["relaxations with a learned potential, and not DFT (85 atoms): 13 s on one shared H100.", "search for poses with the learned potential PET-MAD-S 1.6.0 and D3 (85 atoms): 500 s on 16 vCPUs (Intel Xeon).", "r²SCAN+rVV10 first steps from several poses in the DFT code, 4 runs (85 atoms): 562 to 835 s each on 8 vCPUs (AMD EPYC, Intel Xeon).", "r²SCAN+rVV10 relaxation (85 atoms): 688 s on 8 vCPUs (Intel Xeon).", "r²SCAN+rVV10 forces at displaced structures, for vibrations, in the DFT code (85 atoms): 1,940 s on 8 vCPUs (AMD EPYC).", "r²SCAN+rVV10 single point, 4 runs (85 atoms): 1,050 to 1,220 s each on 8 vCPUs (Intel Xeon).", "rev-vdW-DF2 relaxation, 2 runs (85 atoms): 249 to 294 s each on 8 vCPUs (Intel Xeon).", "rev-vdW-DF2 single point, 2 runs (85 atoms): 132 to 161 s each on 8 vCPUs (AMD EPYC, Intel Xeon).", "vdW-DF2 relaxation, 2 runs (85 atoms): 151 to 437 s each on 8 vCPUs (AMD EPYC, Intel Xeon).", "vdW-DF2 single point, 2 runs (85 atoms): 98 to 226 s each on 8 vCPUs (AMD EPYC, Intel Xeon)."]}